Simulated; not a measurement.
{"material": "P4/mmm TiAl(101) on Fm-3m Pt(111)", "family": "joints between two conductors", "design": {"substrate": "Pt", "film": "TiAl", "fit": 1}, "method": "One abrupt interface between two stoichiometric slabs in vacuum, at 0 K, with the film strained to the substrate. Indices are on the axes of each space group's standard setting. Each crystal was relaxed beforehand in r²SCAN+rVV10 in VASP. The learned potential PET-MAD ranked its faces and endings, and with D3 chose the arrangement, and but for magnetic metals and some other magnets set the film's thinning and inner displacements and each slab's far face, which DFT holds as they are. r²SCAN+rVV10 in our DFT code (PAW, 480 eV, dipole correction) relaxed up to 6 Å on each side of the interface, and the same atoms of each slab alone, for up to three pairs of endings. The values are those of the pair with the highest work of separation less the cost of its two cuts, which is the potential's less what the bare slabs gain in DFT.", "check_against_measurements": {"summary": "The works were compared with published values for 30 pairs. The 6 pairs of solid elements, whose values rest on estimated surface energies, were 0.27 J/m² off (root mean square), but the 24 of a metal on a carbide, nitride or boride, mostly measured as liquid drops and then raised by 28% (the median by which the solid metals' calculated surface energies exceed their liquids' measured surface tensions), were 1.3 J/m² too high on average, and their differences hardly beat predicting none (1.15 against 1.26 J/m²). The work functions of 41 faces, nearly all of elements, were 0.31 eV off, and 0.11 eV too low on average. Works between other compounds, and the distance, are unchecked. About a fifth of the library was added after this comparison: most of its magnets, ordered alloys and semimetals, every crystal of over 24 atoms, and those with Pr, Nd or a noble gas.", "properties": {"work of separation": {"bar": "missed, with an error in a change of 1.18 J/m², against a bar of 0.45 and 1.44 for predicting no change", "least_change_taken_as_resolved": "1.45 J/m²"}, "contact potential": {"bar": "missed, with an error in a change of 0.41 eV, against a bar of 0.30 and 0.82 for predicting no change", "least_change_taken_as_resolved": "0.45 eV"}}}, "warnings": ["Nothing tests how far the two crystals would react in time, or whether this interface could be grown. Other faces, endings or oxygen contents can give very different values."], "substrate": {"formula": "Pt", "space_group": "Fm-3m", "lattice_lengths_A": [3.935, 3.935, 3.935], "face": "(111)", "cells_in_the_ending": 1, "outer_planes_before_relaxing": "Pt, Pt at 2.3 Å", "bare_work_function_eV": 5.86}, "film": {"formula": "TiAl", "space_group": "P4/mmm", "lattice_lengths_A": [2.806, 2.806, 4.061], "face": "(101)", "cells_in_the_ending": 1, "outer_planes_before_relaxing": "TiAl, TiAl at 2.3 Å", "on_the_relaxed_bare_face": "each element's outermost atom lies at a depth of 0.0 Å for Al and 0.1 Å for Ti", "note": "The lattice lengths are the unstrained crystal's, and the bare levels the strained film's.", "bare_work_function_eV": 4.42}, "fit": "2 cells of TiAl(101) on 4 of Pt(111), with [010] along [10-1], in 26.8 Å² and 44 atoms; the film is strained by −0.8% and −2.4% in the plane and +0.7% along its normal", "values": {"work_of_separation_J_per_m2": 5.9, "shortest_distance_across_A": 2.57, "contact_potential_eV": -1.43}, "standard_errors": {}, "definitions": {"work_of_separation_J_per_m2": "The energy to part the interface into two relaxed slabs, with the film still strained.", "shortest_distance_across_A": "The shortest distance between an atom of the substrate and one of the film.", "contact_potential_eV": "The film's work function less the substrate's, on the bare faces that join."}, "search": ["the learned potential PET-MAD, with D3's dispersion, relaxed 32 placings, and has a work of separation of 6.01 J/m² for this one", "TiAl ends, before relaxing and in one cell of its face, in TiAl, TiAl at 2.3 Å", "TiAl's (101) is (111) on the fcc-like axes that are often used for it"], "other_endings": [], "bonding": "shortest distance across 2.57 Å (Al–Pt, the film's atom first); contacts within 1.17 times their covalent radii and 0.7 Å of both atoms' shortest: Al–Pt 22.4 per nm² at 2.57–2.60 Å, Ti–Pt 22.4 per nm² at 2.64–2.69 Å", "structure": {"cell_A": [[5.566, 0.0, 0.0], [-2.783, 4.82, 0.0], [0.0, 0.0, 36.0]], "symbols": "Pt Pt Pt Pt Pt Pt Pt Pt Pt Pt Pt Pt Pt Pt Pt Pt Pt Pt Pt Pt Pt Pt Pt Pt Ti Al Ti Al Ti Al Ti Al Ti Al Ti Al Ti Al Ti Al Ti Al Ti Al", "substrate_atoms": 24, "positions_from_the_learned_potential_A": [[1.39, 0.81, 6.58], [0.0, 1.61, 8.87], [2.78, -0.0, 11.12], [1.4, 0.8, 13.38], [0.01, 1.6, 15.67], [-2.77, 4.81, 18.02], [0.0, 3.22, 6.58], [-1.39, 4.02, 8.87], [1.39, 2.41, 11.12], [0.0, 3.21, 13.37], [-1.38, 4.01, 15.66], [-1.38, 2.41, 18.04], [4.18, 0.81, 6.58], [2.78, 1.61, 8.87], [5.57, -0.0, 11.12], [4.18, 0.8, 13.38], [2.79, 1.6, 15.67], [0.01, 4.81, 18.02], [2.78, 3.22, 6.58], [1.39, 4.02, 8.87], [4.17, 2.41, 11.12], [2.79, 3.21, 13.37], [1.4, 4.01, 15.66], [1.4, 2.41, 18.04], [1.41, 0.71, 29.29], [0.02, 3.11, 29.42], [1.41, 3.96, 26.99], [0.02, 1.55, 27.02], [1.41, 2.38, 24.69], [2.8, 4.79, 24.69], [1.41, 0.8, 22.38], [0.02, 3.2, 22.4], [1.41, 3.99, 20.12], [0.02, 1.58, 20.05], [4.19, 0.71, 29.29], [2.8, 3.11, 29.42], [-1.38, 3.96, 26.99], [2.8, 1.55, 27.02], [4.19, 2.38, 24.69], [0.02, 4.79, 24.69], [4.19, 0.8, 22.38], [2.8, 3.2, 22.4], [-1.38, 3.99, 20.12], [2.8, 1.58, 20.05]], "relaxed_positions_A": [[1.39, 0.81, 6.58], [0.0, 1.61, 8.87], [2.78, 0.0, 11.12], [1.37, 0.82, 13.38], [-0.02, 1.63, 15.65], [-2.79, 4.83, 18.0], [0.0, 3.22, 6.58], [-1.39, 4.02, 8.87], [1.39, 2.41, 11.12], [-0.02, 3.23, 13.37], [-1.41, 4.03, 15.65], [-1.4, 2.43, 18.01], [4.18, 0.81, 6.58], [2.78, 1.61, 8.87], [5.57, 0.0, 11.12], [4.15, 0.82, 13.38], [2.76, 1.63, 15.65], [-0.01, 4.83, 18.0], [2.78, 3.22, 6.58], [1.39, 4.02, 8.87], [4.17, 2.41, 11.12], [2.76, 3.23, 13.37], [1.37, 4.03, 15.65], [1.38, 2.43, 18.01], [1.4, 0.69, 29.31], [0.01, 3.09, 29.44], [1.4, 3.93, 27.01], [0.01, 1.52, 27.04], [1.4, 2.35, 24.71], [2.79, 4.76, 24.71], [1.4, 0.8, 22.39], [0.01, 3.2, 22.4], [1.4, 3.99, 20.14], [0.0, 1.58, 20.03], [4.18, 0.69, 29.31], [2.79, 3.09, 29.44], [-1.38, 3.93, 27.01], [2.79, 1.52, 27.04], [4.18, 2.35, 24.71], [0.01, 4.76, 24.71], [4.18, 0.8, 22.39], [2.79, 3.2, 22.4], [-1.39, 3.99, 20.14], [2.79, 1.58, 20.03]], "largest_force_eV_per_A": 0.012}, "run_times": ["structure search with the learned potential PET-MAD and D3 (44 atoms): 66 s on 16 vCPUs (AMD EPYC).", "r²SCAN+rVV10 relaxation of a slab in our DFT code, 3 runs (20 to 44 atoms): 27 to 103 s each on 16 vCPUs (Intel Xeon).", "r²SCAN+rVV10 single point of a slab in our DFT code, 3 runs (20 to 44 atoms): 23 to 103 s each on 16 vCPUs (Intel Xeon)."]}